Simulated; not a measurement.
{"formula": "C15H9F5N2O", "space_group": "P-1", "property": "refractive index and optical absorption", "method": {"name": "r²SCAN+rVV10 by independent particles, moved to HSE06's gap, without excitons, local fields, phonons or spin–orbit coupling", "program": "dft", "known_error": "In our tests on three crystals of molecules or rare-gas atoms the refractive index was 6 to 9% too high, partly because their relaxed cells are denser than the measured ones."}, "notes": ["Local fields, which are strong in a molecule or a molecular ion, would lower the index most along its bonds, and can halve the birefringence, though they hardly changed a carbonate's.", "The onsets rest on HSE06's gap, which is too narrow in such crystals, and leave out excitons, which lower a real edge and so take back much of that error, or reverse it. In our two tests, that gap lay 0.3 and 0.4 eV above the measured edge of absorption.", "Coordinates of k are in the reciprocal axes of the conventional cell.", "The remaining notes are on the crystal's structure and ground state.", "In a crystal of molecules, the gap in r²SCAN+rVV10 was typically 35 to 45% narrower than by G₀W₀ in our tests."], "structure": {"cell": {"a": 6.752, "b": 8.872, "c": 10.58, "alpha": 99.31, "beta": 90.76, "gamma": 97.96}, "sites": [["C", "2i", 0.0104, 0.302, 0.4675], ["C", "2i", 0.0373, 0.5651, 0.1978], ["C", "2i", 0.0649, 0.7334, 0.9292], ["C", "2i", 0.0815, 0.9776, 0.6989], ["C", "2i", 0.1008, 0.0577, 0.369], ["C", "2i", 0.1191, 0.3127, 0.1345], ["C", "2i", 0.1478, 0.479, 0.865], ["C", "2i", 0.1504, 0.1976, 0.4525], ["C", "2i", 0.1704, 0.7306, 0.5993], ["C", "2i", 0.1761, 0.4621, 0.2023], ["C", "2i", 0.2008, 0.6294, 0.9278], ["C", "2i", 0.2174, 0.8712, 0.6834], ["C", "2i", 0.3387, 0.2313, 0.5239], ["C", "2i", 0.3667, 0.4981, 0.2727], ["C", "2i", 0.4614, 0.0393, 0.8236], ["H", "2i", 0.0477, 0.4084, 0.5345], ["H", "2i", 0.1173, 0.0868, 0.7622], ["H", "2i", 0.2056, 0.9746, 0.3582], ["H", "2i", 0.2779, 0.6496, 0.5881], ["H", "2i", 0.3602, 0.0617, 0.902], ["H", "2i", 0.3912, 0.9681, 0.1379], ["H", "2i", 0.4398, 0.1441, 0.5125], ["H", "2i", 0.4582, 0.4052, 0.2686], ["H", "2i", 0.4717, 0.1322, 0.7664], ["O", "2i", 0.3977, 0.8928, 0.7455], ["N", "2i", 0.3907, 0.3613, 0.5996], ["N", "2i", 0.4255, 0.6318, 0.3401], ["F", "2i", 0.0814, 0.7128, 0.2504], ["F", "2i", 0.111, 0.8766, 0.9931], ["F", "2i", 0.2455, 0.2092, 0.1288], ["F", "2i", 0.2709, 0.3752, 0.8716], ["F", "2i", 0.3767, 0.6715, 0.9902]], "relaxed_in": "r²SCAN+rVV10", "starting_structure": "a measured one from the Crystallography Open Database"}, "values": {"refractive_index_at_long_wavelengths": 1.92, "electronic_permittivity": 3.83, "refractive_index_at_589_nm": 2.11, "refractive_index_at_589_nm_by_polarisation": {"at 31° from c": 1.51, "at 29° from b": 1.9, "at 45° from a": 2.91}, "birefringence_at_long_wavelengths": 0.953, "birefringence_at_589_nm": 1.408, "abbe_number": 4.2, "onset_of_direct_absorption_at_1_per_μm_eV": 2.94, "onset_above_band_gap_eV": 0.08, "onset_of_direct_absorption_at_10_per_μm_eV": 2.94, "direct_absorption_at_589_nm_per_μm": 0, "efficiency_of_an_ideal_solar_cell_0.5_μm_thick_by_direct_absorption_percent": 4.8}, "ground_state": {"method": "r²SCAN+rVV10", "program": "dft", "energy_above_hull_meV_per_atom": 407, "magnetic_order": "none"}, "notes_on_the_results": {"notes": ["Every transition is moved up by 0.66 eV, which makes the least direct gap 2.94 eV, as in HSE06. The band gap in HSE06 is 2.86 eV, and without phonons nothing is absorbed between the two.", "The transition across r²SCAN+rVV10's least direct gap, at the zone-boundary point k = (0, 0.5, 0), is forbidden or nearly so: its Kane energy 2|p|²/m is under 0.01 eV. The first transition at that point whose mean Kane energy is 1 eV or more lies 0.09 eV higher. But absorption is strong just above that gap, so the transition across the least direct gap doesn't describe the edge.", "Some polarisation reaches 1 per μm at 2.94 eV, but from 3.70 to 3.89 eV none does, and only at 4.13 eV do they all. The first polarisation lies at 46° from a and the last at 28° from c, 88° apart. In between, the strongest absorption falls back to 0.00 per μm, at 3.80 eV.", "Up to 10 eV, the mean ε₂, smoothed by 0.1 eV, has 7 peaks, of which the lowest in energy and the most prominent are 11 at 3.1 eV, 2.2 at 4.3 eV, 3.5 at 6.1 eV and 1.8 at 7.2 eV.", "The mean indices, the absorption, its onsets and the efficiency are from n and k averaged over the three principal polarisations, whose permittivities are the eigenvalues of the complex tensor. The electronic permittivity is the mean of those eigenvalues in the static limit, and so needn't be the mean index squared.", "Sunlight (AM1.5G) offers 2.7 mA/cm² above the band gap of 2.86 eV, of which a film 500 nm thick on a mirror, with no reflection at its front, absorbs 2.0 by direct transitions. With only the radiative loss of a perfect absorber with that gap, a film's efficiency would be 4.8%.", "At photon energies where a polarisation has a negative ε₁ and an ε₂ under 0.05, it reflects light and hardly absorbs it, so its k counts as zero in the absorption, the onsets and the efficiency. That holds for a uniform film, and for these smeared lines, which have no far tails. Lines with tails could absorb much of that light, and so could a film of very fine grains, unless all three ε₁ are negative. Counting that k would raise the efficiency from 4.8 to 5.2%.", "The remaining notes are on the crystal's structure and ground state.", "Its volume ends 7% smaller than in the measured structure from which it began. The calculation leaves out thermal and zero-point expansion."]}, "run_times": {"this_property": ["HSE06 single point with band energies (64 atoms, 18 k-points, bands at 10 k-points): 69 s on 32 vCPUs (Intel Xeon).", "r²SCAN+rVV10 single point with independent-particle optics (64 atoms, 36 k-points, 272 bands, k·p interpolation between the k-points): 88 s on 16 vCPUs (Intel Xeon).", "r²SCAN+rVV10 single point with independent-particle optics (64 atoms, 36 k-points, 1 k-point for the optics, 83 empty bands): 48 s on 16 vCPUs (Intel Xeon).", "Together these used 73 vCPU-minutes."]}}